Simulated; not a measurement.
{"formula": "OsP2", "space_group": "Pnnm", "property": "infrared spectrum", "method": {"name": "r²SCAN, from the harmonic vibrations at Γ and the Born charges", "program": "dft", "known_error": "In our tests of r²SCAN on 200 measured infrared and Raman lines of 41 crystals, half of the frequencies were within 1.6% and nine in ten within 7%, soft ones worst, but no intensity was compared with a measurement."}, "notes": ["By symmetry, the optical modes are 2Ag + 2B1g + B2g + B3g, seen in Raman spectra alone; B1u + 3B2u + 3B3u, seen in infrared spectra alone; and 2Au, seen in neither.", "Only a few kinds of bond are examined in naming a mode's motion, so it may also stretch others.", "The lines are at their harmonic, transverse frequencies. Stability away from Γ wasn't calculated. Intensities are areas, averaged over directions and for a mole of the formula as it's written. A relative one has the largest as 100, and is null where symmetry forbids the line. Brackets give the direction of the field that is absorbed. Only the main shares of the kinetic energy are given.", "The values leave out spin–orbit coupling."], "values": {"infrared_active_lines": 7, "strongest_line_cm-1": 255, "its_intensity_km_per_mol": 972, "total_intensity_km_per_mol": 2525, "highest_polar_longitudinal_frequency_cm-1": 421, "lines": [{"frequency_cm-1": 157, "symmetry": "Au", "relative_intensity": null, "raman_active": false, "kinetic_energy": "Os 100%"}, {"frequency_cm-1": 174, "symmetry": "B2u (∥ b)", "relative_intensity": 0, "raman_active": false, "kinetic_energy": "Os 94%"}, {"frequency_cm-1": 179, "symmetry": "B3u (∥ a)", "relative_intensity": 0, "raman_active": false, "kinetic_energy": "Os 99%"}, {"frequency_cm-1": 240, "symmetry": "Au", "relative_intensity": null, "raman_active": false, "kinetic_energy": "P 100%"}, {"frequency_cm-1": 255, "symmetry": "B1u (∥ c)", "relative_intensity": 100, "raman_active": false, "kinetic_energy": "P 75%, Os 25%"}, {"frequency_cm-1": 280, "symmetry": "B2g", "relative_intensity": null, "raman_active": true, "kinetic_energy": "P 100%"}, {"frequency_cm-1": 285, "symmetry": "B2u (∥ b)", "relative_intensity": 30, "raman_active": false, "kinetic_energy": "P 84%, Os 16%"}, {"frequency_cm-1": 293, "symmetry": "B3g", "relative_intensity": null, "raman_active": true, "kinetic_energy": "P 100%"}, {"frequency_cm-1": 299, "symmetry": "B3u (∥ a)", "relative_intensity": 44, "raman_active": false, "kinetic_energy": "P 84%, Os 16%"}, {"frequency_cm-1": 361, "symmetry": "B3u (∥ a)", "relative_intensity": 47, "raman_active": false, "kinetic_energy": "P 90%", "motion": "stretches Os–P"}, {"frequency_cm-1": 363, "symmetry": "B2u (∥ b)", "relative_intensity": 39, "raman_active": false, "kinetic_energy": "P 85%", "motion": "stretches Os–P"}, {"frequency_cm-1": 450, "symmetry": "Ag", "relative_intensity": null, "raman_active": true, "kinetic_energy": "P 100%"}, {"frequency_cm-1": 453, "symmetry": "Ag", "relative_intensity": null, "raman_active": true, "kinetic_energy": "P 100%", "motion": "stretches Os–P"}, {"frequency_cm-1": 499, "symmetry": "B1g", "relative_intensity": null, "raman_active": true, "kinetic_energy": "P 100%", "motion": "stretches P–P"}, {"frequency_cm-1": 538, "symmetry": "B1g", "relative_intensity": null, "raman_active": true, "kinetic_energy": "P 100%", "motion": "stretches Os–P"}]}, "structure": {"cell": {"a": 5.101, "b": 5.909, "c": 2.943}, "sites": [["Os", "2a", 0, 0, 0], ["P", "4g", 0.1633, 0.3729, 0]], "relaxed_in": "r²SCAN", "starting_structure": "a measured one from the Crystallography Open Database"}, "ground_state": {"method": "r²SCAN", "program": "dft", "energy_above_hull_meV_per_atom": 0, "magnetic_order": "none"}, "notes_on_the_results": {"notes": ["The Born charges, as means over directions and each element's atoms, are −6.29 for Os and 3.14 for P.", "The remaining notes are on the crystal's structure and ground state.", "At its size, the gap in r²SCAN is typically 20 to 40% too narrow, by our tests, and can be under half the real one."]}, "run_times": {"this_property": ["r²SCAN DFPT Γ-point phonons, permittivity and Born charges with their ground state (6 atoms, 270 k-points, further k-points of its own for the field's response): 26 s on 16 vCPUs (AMD EPYC)."]}}